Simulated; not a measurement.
{"formula": "K2SnCl6", "space_group": "Fm-3m", "property": "relaxed structure and formation energy", "method": {"name": "r²SCAN+rVV10", "program": "dft"}, "notes": ["A learned potential took the relaxation's first steps, and DFT finished it. No distortion of lower symmetry was looked for, except any that an order of spins or orbitals brings, so the crystal may be unstable against one.", "The values with spin–orbit coupling rest on a further run, with no atom moved. All the others leave it out.", "The hull is built from a list of measured and predicted phases of these elements, in the same method. Most of those were relaxed by a learned potential and then loosely by DFT, which in a few left the potential's cell as it was.", "The formation energy is relative to bcc K, grey Sn and Cl₂ molecules.", "A real form can lie above another if it is made at high pressure or temperature. DFT can also misrank two forms, as r²SCAN puts rutile above anatase, and hcp Co above bcc.", "The gap of a halide in r²SCAN+rVV10 is typically 25 to 35% too narrow, by our tests."], "values": {"formation_energy_eV_per_atom": -1.789, "energy_above_hull_meV_per_atom": 6, "cohesive_energy_eV_per_atom": 3.25, "band_gap_eV": 2.86, "gap_is_direct": true, "least_direct_gap_eV": 2.86, "density_g_per_cm3": 2.82, "volume_Å3_per_atom": 26.8, "magnetic_order": "none", "formation_energy_with_spin_orbit_eV_per_atom": -1.787, "band_gap_with_spin_orbit_eV": 2.84, "least_direct_gap_with_spin_orbit_eV": 2.84, "dimensions_of_bonding": 3, "is_polar": false, "nearest_neighbours_Å": {"Sn–Cl": 2.44, "K–Cl": 3.49}, "neighbours": {"K": "12 Cl at 3.49 Å [KCl₁₂ cuboctahedron]", "Sn": "6 Cl at 2.44 Å [SnCl₆ octahedron]", "Cl": "1 Sn at 2.44 Å and 4 K at 3.49 Å"}, "lowest_mixture_of_other_formulas": [{"formula": "SnCl4", "space_group": "P2_1/c", "share_of_atoms": 0.556, "formation_energy_eV_per_atom": -1.183, "structure_is_from": "the Materials Project"}, {"formula": "KCl", "space_group": "Fm-3m", "share_of_atoms": 0.444, "formation_energy_eV_per_atom": -2.288, "structure_is_from": "the Materials Project"}], "energy_above_that_mixture_meV_per_atom": -115}, "measured": ["Measured at an unlisted temperature: a = 9.960 Å (Dickinson, Journal of the American Chemical Society, 1922; COD 1010077). Cells that old were often given in kX units, and so may be 0.2% too short. The relaxed volume is 2.3% smaller. In the measured cell, the relaxed fractional coordinates put every atom within 0.02 Å of its measured place.", "The measured enthalpy of formation is −1.707 eV per atom, at 298 K, taken here to be of the form with space group Fm-3m (quoted by Glasser and Jenkins, Physical Chemistry Chemical Physics, 2016).", "The measured standard entropy is 41.22 J/(K·mol of atoms), at 298 K (quoted by Glasser and Jenkins, Physical Chemistry Chemical Physics, 2016).", "The measured refractive index is 1.653, on a powder (Swanson et al., NBS Circular 539, 1956).", "A measured enthalpy of formation is usually for about 298 K, and from the elements in their standard states. It includes zero-point motion and the heat that the compound and its elements take up from 0 K, which a calculated formation energy leaves out.", "Measured: density 2.71 g/cm³ (cubic).", "Measured: formation enthalpy -1518 kJ/mol (single crystal, 298 K).", "Measured: formation enthalpy -1482 kJ/mol, or -1.707 eV/atom (powder, 298 K, experimental value quoted from the HSC Chemistry 8 database).", "Measured: formation enthalpy -1.749 eV/atom (single crystal).", "Measured: volume 27.64 Å³/atom (diffraction)."], "structure": {"cell": {"a": 9.882}, "sites": [["K", "8c", 0.25, 0.25, 0.25], ["Sn", "4a", 0, 0, 0], ["Cl", "24e", 0.2465, 0, 0]], "relaxed_in": "r²SCAN+rVV10", "before_relaxation": {"source": "a measured one from the Crystallography Open Database", "space_group": "Fm-3m", "cell": {"a": 9.96}, "sites": [["K", "8c", 0.25, 0.25, 0.25], ["Sn", "4a", 0, 0, 0], ["Cl", "24e", 0.245, 0, 0]]}}, "notes_on_the_results": {"notes": ["The crystal lies 6 meV per atom above another structure of this formula, one from the Materials Project in space group P2_1/c. That structure has a formation energy of −1.794 eV per atom and 27.5 Å³ per atom, and is listed with 18 atoms in its primitive cell. On its own mesh of k-points, that structure's gap is 3.3 eV in r²SCAN+rVV10. The Materials Project or the COD lists a sample in that space group.", "The relaxed crystal is itself among the listed phases, one from the Materials Project, and the Materials Project or the COD lists a sample in its space group.", "No moments survive from a start with parallel spins.", "The band gap is direct, at Γ."], "on_the_method": {"known_error": "On compounds with a large volume per atom in our tests, it missed measured formation enthalpies by 0.06 eV per atom and volumes by 1.7% on average. Its competing phases and elements may have used any of our builds. Put on one zero, their energies agreed within 0.13 meV per atom in nine of ten, but about one magnetic run in fifty ended in another state."}}, "run_times": {"relaxation_and_ground_state": ["r²SCAN+rVV10 single point, 3 runs (9 atoms): from 7 s (3×3×3 k-mesh) to 10 s (6×6×6 k-mesh) on 4 vCPUs (AMD EPYC), summing to 26 s.", "r²SCAN+rVV10 relaxation (9 atoms, 4×4×4 k-mesh, 5 steps): 13 s on 4 vCPUs (AMD EPYC).", "r²SCAN+rVV10 single point with band energies, 2 runs (9 atoms, 4×4×4 k-mesh): 8 s (bands at 2 k-points) and 9 s (bands at 20 k-points) on 4 vCPUs (AMD EPYC).", "r²SCAN+rVV10+SOC single point with band energies (9 atoms, 3×3×3 k-mesh, bands at 7 k-points): 15 s on 4 vCPUs (AMD EPYC).", "Together these used 4.7 vCPU-minutes."]}}